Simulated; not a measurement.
{"formula": "Cu3Si", "space_group": "Pm-3m", "property": "plasma frequency and Fermi velocity", "method": {"name": "r²SCAN", "program": "The DFT code and BoltzTraP2 26.3.1", "known_error": "In our tests on 28 metals, its plasma frequencies missed the measured ones by 13% in the median and were mostly too high, most of all in the magnets Fe and FeSn, at 1.7 and 2.6 times the measured."}, "notes": ["BoltzTraP2 interpolated the bands from 168 irreducible k-points. The sums over the Fermi surface are at 300 K, without spin–orbit coupling. The plasma frequency is Drude's, unscreened. All electrons are taken to have one mean free path λ, which isn't calculated. Correlations that make electrons heavier are left out."], "caution": "The crystal's structure or ground state is in some doubt; see the notes after the results.", "structure": {"cell": {"a": 3.596}, "sites": [["Cu", "3c", 0, 0.5, 0.5], ["Si", "1a", 0, 0, 0]], "relaxed_in": "r²SCAN", "starting_structure": "a calculated one from the Alexandria database"}, "values": {"plasma_frequency_eV": 8.33, "rms_fermi_velocity_1e5_m_per_s": 10.7, "resistivity_times_mean_free_path_1e-16_ohm_m2": 7.77}, "ground_state": {"method": "r²SCAN", "program": "dft", "energy_above_hull_meV_per_atom": 36, "magnetic_order": "none"}, "notes_on_the_results": {"notes": ["The remaining notes are on the crystal's structure and ground state.", "Another structure of this formula, one built by analogy in space group Pmmn, lies 24 meV per atom below the crystal."]}, "run_times": {"this_property": ["r²SCAN single point with band energies, 3 runs (4 atoms, 11×11×11 k-mesh): from 4 s (bands at 168 k-points) to 6 s (bands at 320 k-points) on 4 vCPUs (AMD EPYC), summing to 16 s.", "BoltzTraP2, band interpolation and Boltzmann transport, 2 runs (4 atoms, 3 bands): 7 s (70 irreducible k-points) and 7 s (168 irreducible k-points) on 4 vCPUs (Intel Xeon).", "Together these used 2.0 vCPU-minutes."]}}